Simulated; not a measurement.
{"formula": "Mn3O4", "space_group": "I4_1/amd", "property": "surface energy and band edges", "of": {"face": "(0 0 1)", "terminations": ["Mn2O4, with Mn at 1.18 Å beneath it as cut", "Mn, with Mn2O4 at 1.18 Å beneath it as cut"]}, "method": {"name": "r²SCAN+U (U = 1.7 eV on Mn) on a slab", "program": "dft"}, "notes": ["The cut breaks 18.0 Mn–O (2.04 to 2.30 Å) bonds per nm², for the two new faces together.", "The slab's two sides differ, so its energy and stress are their means, and any pair of numbers is in the order of the terminations.", "With a U, the d or f electrons at a face may have several states, and no other was sought.", "The slab is bare and stoichiometric. A learned potential (PET-OMat) chose its cut.", "The remaining notes are on the crystal's structure and ground state.", "In our tests on oxides, the gap in r²SCAN with a U missed measured ones by 0.5 eV on average, and was about as often too wide as too narrow.", "r²SCAN+U can choose the wrong magnetic order, or give one to a crystal that really has none."], "caution": "Some of these results are doubtful; see the notes after them.", "structure": {"origin_choice": 2, "cell": {"a": 5.78, "c": 9.478}, "sites": [["Mn", "4a", 0, 0.75, 0.125], ["Mn", "8d", 0, 0, 0.5], ["O", "16h", 0, 0.0277, 0.258]], "relaxed_in": "r²SCAN+U (U = 1.7 eV on Mn)", "starting_structure": "a measured one from the Crystallography Open Database", "slab": {"atoms": 70, "thickness_A": 23.7, "surface_cell": {"a": 5.78, "b": 5.78, "gamma": 90.5}}}, "values": {"mean_surface_energy_J_per_m2": null, "ionisation_energy_eV": null, "electron_affinity_eV": null}, "ground_state": {"method": "r²SCAN+U", "program": "dft", "energy_above_hull_meV_per_atom": 0, "magnetic_order": "antiferromagnetic"}, "notes_on_the_results": {"notes": ["As cut, the slab has an electric field inside, from a polar cut or from charge that passes between its sides, and it wasn't relaxed. Another termination of this face needn't have one. Such a field tilts a slab's levels, and makes its energy depend on its thickness. So its figures are unreliable, and none is given as a value.", "The remaining notes are on the crystal's structure and ground state.", "In its magnetic order, a distortion strains the crystal by up to 0.5% and shifts atoms by up to 0.02 Å, which is averaged out in the structure that is given."], "on_the_method": {"known_error": "None applies, since it gives no value."}}, "run_times": {"this_property": ["The learned potential PET-OMat, first guess at the structure, which DFT may not use (14 atoms): 10 s on 4 vCPUs (AMD EPYC).", "The learned potential PET-OMat, screening and relaxations of candidate slabs, 3 runs (at most 96 atoms): from 46 s (1 face) to 4.5 min (12 faces) on 16 vCPUs (Intel Xeon), summing to 7.7 min.", "r²SCAN+U single point, 23 runs (spin-polarised): from 22 s (28 atoms, 54 k-points) to 13 min (84 atoms, 60 k-points, cell with vacuum) on 16 vCPUs (AMD EPYC), summing to 85 min.", "r²SCAN+U single point, 3 runs (14 atoms, spin-polarised): from 25 s (72 k-points) to 33 s (96 k-points) on 4 vCPUs (AMD EPYC), summing to 89 s.", "r²SCAN+U single point, 5 runs (spin-polarised, cell with vacuum): from 6.9 min (70 atoms, 81 k-points) to 24 min (140 atoms, 45 k-points) on 32 vCPUs (AMD EPYC), summing to 61 min.", "r²SCAN+U relaxation in a fixed cell, 13 runs (spin-polarised): from 20 s (14 atoms, 72 k-points, 5 steps) to 14 min (28 atoms, 720 k-points, 5 steps) on 16 vCPUs (AMD EPYC), summing to 54 min.", "r²SCAN+U relaxation in a fixed cell, 2 runs (spin-polarised, cell with vacuum, 6 steps): 7.2 min (84 atoms, 28 k-points) and 12 min (140 atoms, 18 k-points) on 32 vCPUs (AMD EPYC).", "r²SCAN+U single point with band energies, 2 runs (spin-polarised, cell with vacuum): 12 min (84 atoms, 60 k-points, bands at 22 k-points) and 12 min (140 atoms, 9 k-points, bands at 20 k-points) on 16 vCPUs (AMD EPYC).", "r²SCAN+U single point with band energies (14 atoms, 4×4×4 k-mesh, bands at 1 k-point, spin-polarised): 19 s on 4 vCPUs (AMD EPYC).", "r²SCAN+U single point with band energies (140 atoms, 45 k-points, bands at 17 k-points, spin-polarised, cell with vacuum): 19 min on 32 vCPUs (AMD EPYC).", "HSE06 single point with band energies (14 atoms, 4×4×4 k-mesh, bands at 3 k-points, spin-polarised): 72 s on 16 vCPUs (Intel Xeon).", "HSE06 single point (84 atoms, 4 k-points, spin-polarised, cell with vacuum): 2.1 h on 32 vCPUs (AMD EPYC).", "HSE06 single point, unfinished (84 atoms, 8 k-points, spin-polarised, cell with vacuum): 5.0 h on 32 vCPUs (AMD EPYC).", "HSE06 single point, unfinished (56 atoms, 8 k-points, spin-polarised, cell with vacuum): 10 h on 16 vCPUs (AMD EPYC).", "Together these used 485 vCPU-hours.", "These runs were for 7 cuts of its faces together."]}}